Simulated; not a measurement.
{"formula": "CrGeTe6", "space_group": "C2/m", "property": "Bader charges", "method": {"name": "r²SCAN+rVV10, with Bader's analysis of the density", "program": "our DFT code", "known_error": "In our tests on over 100 crystals, our DFT code's and VASP's mean charges of an element differed by 0.01 e in the median, and by about 0.3 e at most, in perchlorates, where our DFT code's match a calculation with all the electrons."}, "notes": ["Sites are numbered by element in the order of the structure's list, and are given only where an element's atoms differ by 0.05 e or more.", "A Bader charge is not an oxidation state: in a salt it's usually smaller, and in an alloy it also counts how the atoms share the space.", "Our own script averages the atoms' charges, and gives any maximum of the density on a bond between two like atoms of a non-metal or metalloid to those atoms.", "Electrons between the atoms, as in an electride, count as an atom's unless the density has a maximum there.", "The values leave out spin–orbit coupling.", "The remaining notes are on the crystal's structure and ground state.", "r²SCAN+rVV10 can give a metal moments that are too large, or that the real one lacks, and can choose the wrong order."], "caution": "The crystal's structure or ground state is in some doubt; see the notes after the results.", "values": {"mean_charges_e": {"Cr": 0.96, "Ge": 0.24, "Te": -0.2}, "charges_of_unlike_sites_e": {"Te1": 0.01, "Te2": -0.12, "Te3": -0.31, "Te4": -0.08, "Te5": -0.25, "Te6": -0.45}, "mean_basin_volumes_Å3": {"Cr": 12.4, "Ge": 19.3, "Te": 34.3}}, "structure": {"cell": {"a": 14.31, "b": 3.926, "c": 17.167, "beta": 100.21}, "sites": [["Cr", "4i", 0.2073, 0, 0.2455], ["Ge", "4i", 0.2389, 0, 0.4047], ["Te", "4i", 0.0883, 0, 0.1066], ["Te", "4i", 0.108, 0, 0.6379], ["Te", "4i", 0.1766, 0, 0.7971], ["Te", "4i", 0.3392, 0, 0.991], ["Te", "4i", 0.3708, 0, 0.5376], ["Te", "4i", 0.4214, 0, 0.7428]], "relaxed_in": "r²SCAN+rVV10", "starting_structure": "a calculated one from the Open Quantum Materials Database"}, "ground_state": {"method": "r²SCAN+rVV10", "program": "our DFT code", "energy_above_hull_meV_per_atom": 128, "magnetic_order": "ferromagnetic", "kind_of_order_is_decided_in_this_method": false}, "notes_on_the_results": {"notes": ["The remaining notes are on the crystal's structure and ground state.", "The crystal's relaxation moved far from the starting structure.", "The magnetic order is undecided, since the lowest states are too close to rank with confidence."]}, "run_times": {"this_property": ["Our DFT code, r²SCAN+rVV10 single point with Bader charges (16 atoms, 216 k-points, spin-polarised): 1.9 min on 16 vCPUs (AMD EPYC)."]}}